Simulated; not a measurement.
{"formula": "BeSb2", "space_group": "C2/c", "property": "refractive index and optical absorption", "method": {"name": "r²SCAN+rVV10 by independent particles, moved to HSE06's gap, without excitons, local fields, phonons or spin–orbit coupling", "program": "dft", "known_error": "In our tests on 54 crystals with direct gaps over 1.2 eV, it missed the refractive index measured below the gap by 3% on average, while Abbe numbers were about a quarter too high, and absorption near the edge was often only half the measured."}, "notes": ["Local fields, which are strong in a molecule or a molecular ion, would lower the index most along its bonds, and can halve the birefringence. If p, d or f levels of Sb form a band edge, spin–orbit coupling mixes them, which can brighten a weak or forbidden transition, though not one that parity forbids, and can shrink the spread between polarisations.", "Coordinates of k are in the reciprocal axes of the conventional cell.", "The remaining notes are on the crystal's structure and ground state.", "The ground state's two gaps alone don't show whether spin–orbit coupling has inverted the bands.", "With spin–orbit coupling a gap in r²SCAN+rVV10 is usually too narrow, unless the bands are inverted, so it needn't be nearer the real one than the gap without."], "caution": "Some of these results are doubtful; see the notes after them.", "structure": {"cell": {"a": 11.875, "b": 11.871, "c": 9.287, "beta": 108.6}, "sites": [["Be", "8f", 0.082, 0.1866, 0.0787], ["Be", "8f", 0.1683, 0.4377, 0.4183], ["Sb", "4e", 0, 0.0816, 0.25], ["Sb", "4e", 0, 0.5428, 0.25], ["Sb", "8f", 0.0786, 0.3123, 0.5604], ["Sb", "8f", 0.1726, 0.0617, 0.9423], ["Sb", "8f", 0.2299, 0.3127, 0.2469]], "relaxed_in": "r²SCAN+rVV10", "starting_structure": "a guess, made by putting other elements into another crystal's structure, and relaxing or resizing it with learned potentials"}, "values": {"refractive_index_at_long_wavelengths": 3.73, "electronic_permittivity": 13.9, "refractive_index_at_589_nm": 4.41, "refractive_index_at_589_nm_by_polarisation": {"at 41° from a": 4.38, "along b": 4.37, "at 22° from c": 4.49}, "birefringence_at_long_wavelengths": 0.047, "birefringence_at_589_nm": 0.124, "abbe_number": null, "onset_of_direct_absorption_at_1_per_μm_eV": 0.78, "onset_above_band_gap_eV": 0.16, "onset_of_direct_absorption_at_10_per_μm_eV": 1.79, "direct_absorption_at_589_nm_per_μm": 27, "efficiency_of_an_ideal_solar_cell_0.5_μm_thick_by_direct_absorption_percent": 17.5}, "ground_state": {"method": "r²SCAN+rVV10", "program": "dft", "energy_above_hull_meV_per_atom": 7, "magnetic_order": "none"}, "notes_on_the_results": {"notes": ["Every transition is moved up by 0.33 eV, which makes the least direct gap 0.71 eV, as in HSE06. The band gap in HSE06 is 0.62 eV, and without phonons nothing is absorbed between the two.", "The transition across r²SCAN+rVV10's least direct gap, at a point near k = (0.02, 0.07, −0.01), is weak: its Kane energy 2|p|²/m is 0.30 eV, as a mean over polarisations. The first transition at that point whose mean Kane energy is 1 eV or more lies 0.53 eV higher.", "Some polarisation reaches 1 per μm at 0.73 eV, and at 0.96 eV all of them do, a spread of 0.23 eV. The first polarisation lies perpendicular to the bc plane and the last at 12° from c, 77° apart. In between, the strongest absorption falls back to 1.5 per μm, at 0.81 eV.", "Up to 8 eV, the mean ε₂, smoothed, has a peak of 20 at 3.7 eV.", "Light of 589 nm lies above the direct gap, so the index there is the real part of a complex one, which we haven't tested and which can change fast with the wavelength. The mean index doesn't rise from 656 nm to 486, where it is 4.47 and 4.10, so it has no Abbe number.", "Sunlight (AM1.5G) offers 61.5 mA/cm² above the band gap of 0.62 eV, of which a film 500 nm thick on a mirror, with no reflection at its front, absorbs 54.7 by direct transitions. With only the radiative loss of a perfect absorber with that gap, a film's efficiency would be 17.5%.", "Spin–orbit coupling, which is left out, narrows the least direct gap by 0.20 eV, and may move the onsets by as much. A solar cell's efficiency could be far from this one.", "The onsets share the error of HSE06's gap. In our tests on 27 semiconductors to which it gave under 1 eV, HSE06 missed the measured gap by 0.2 eV on average.", "The remaining notes are on the crystal's structure and ground state.", "In r²SCAN+rVV10, a gap as narrow as this crystal's is often half the real one, or less."]}, "run_times": {"this_property": ["HSE06 single point with band energies, 4 runs (24 atoms, 18 k-points): from 45 s (bands at 5 k-points) to 66 s (bands at 15 k-points) on 32 vCPUs (AMD EPYC), summing to 4.0 min.", "r²SCAN+rVV10 single point with independent-particle optics, 2 runs (24 atoms, 50 k-points): 25 s (1 k-point for the optics, 31 empty bands) and 32 min (112 empty bands) on 16 vCPUs (AMD EPYC).", "Together these used 11 vCPU-hours."]}}